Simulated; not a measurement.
{"formula": "La2ScPd4Si3", "space_group": "P-4m2", "property": "electric field gradients and quadrupole couplings", "method": {"name": "r²SCAN", "program": "our DFT code", "known_error": "In our tests on 74 crystals, 83 quadrupole couplings of various elements lay typically 10% from the measured ones, and within 25% four times in five, though small ones can be far off."}, "notes": ["The gradients are for atoms at rest. Vzz is the tensor's principal value of largest size. A coupling is the size of eQVzz/h, for the isotope's tabulated quadrupole moment Q (Stone, IAEA, INDC(NDS)-0833, 2021). A site's number counts its element's sites in the structure's order."], "caution": "Some of these results are doubtful; see the notes after them.", "structure": {"cell": {"a": 4.294, "c": 10.462}, "sites": [["La", "2g", 0, 0.5, 0.2634], ["Sc", "1a", 0, 0, 0], ["Pd", "1c", 0.5, 0.5, 0.5], ["Pd", "1d", 0, 0, 0.5], ["Pd", "2g", 0, 0.5, 0.8551], ["Si", "1b", 0.5, 0.5, 0], ["Si", "2g", 0, 0.5, 0.6213]], "relaxed_in": "r²SCAN", "starting_structure": "a calculated one from the Alexandria database"}, "values": {"sites": {"La": {"Vzz_1e21_V_per_m2": 7.56, "asymmetry": 0.28, "isotope": "139La", "quadrupole_coupling_size_MHz": 37.6, "highest_NQR_line_MHz": 8.0}, "Sc": {"Vzz_1e21_V_per_m2": 4.54, "asymmetry": 0.0, "Vzz_axis": "along c", "isotope": "45Sc", "quadrupole_coupling_size_MHz": 24.2, "highest_NQR_line_MHz": 5.18}, "Pd1": {"Vzz_1e21_V_per_m2": 2.55, "asymmetry": 0.0, "isotope": "105Pd", "quadrupole_coupling_size_MHz": 40.7, "highest_NQR_line_MHz": 12.2}, "Pd2": {"Vzz_1e21_V_per_m2": 2.07, "asymmetry": 0.0, "isotope": "105Pd", "quadrupole_coupling_size_MHz": 33.1, "highest_NQR_line_MHz": 9.92}, "Pd3": {"Vzz_1e21_V_per_m2": 17.2, "asymmetry": 0.41, "isotope": "105Pd", "quadrupole_coupling_size_MHz": 275, "highest_NQR_line_MHz": 79.9}, "Si1": {"Vzz_1e21_V_per_m2": 1.39, "asymmetry": 0.0}, "Si2": {"Vzz_1e21_V_per_m2": 0.11, "asymmetry": 0.31}}}, "ground_state": {"method": "r²SCAN", "program": "our DFT code", "energy_above_hull_meV_per_atom": 41, "magnetic_order": "none"}, "notes_on_the_results": {"notes": ["The gradient at Pd1, Pd2 and Pd3 is what is left of large parts that cancel. In our repeats of gradients over 0.3 × 10²¹ V/m² that passed our other checks, our DFT code's and VASP's sizes differed by over a quarter at 3 of 36 sites of Pd and 12 of 55 of Pt.", "At La, Pd1, Pd2, Pd3, Si1 and Si2, a coarser mesh of k-points may change the gradient by up to a quarter, or by 0.04 × 10²¹ V/m² where it is small."]}, "run_times": {"this_property": ["Our DFT code, r²SCAN single point with electric field gradients (10 atoms, 2,000 k-points): 28 s on 16 vCPUs (AMD EPYC).", "Our DFT code, r²SCAN single point with electric field gradients (10 atoms, 968 k-points): 45 s on 4 vCPUs (AMD EPYC).", "Together these used 10 vCPU-minutes."]}}